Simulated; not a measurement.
{"material": "AlN with Ca on 8.33% of the cation sites and Ti on 8.33% of the cation sites, as a (0001) film at 0% biaxial strain", "wanted": "its permittivity, stiffness and piezoelectric constants", "series": ["AlN with 4 X on cation sites and 4 Ti on cation sites, in a cell of 48 formula units, as a film at 0% strain: the element X changes", "AlN with 4 Ca on cation sites and 4 X on cation sites, in a cell of 48 formula units, as a film at 0% strain: the element X changes", "AlN with n Ca on cation sites and n Ti on cation sites, in a cell of 48 formula units, as a film at 0% strain: the number n changes", "AlN with 4 Ca on cation sites and 4 Ti on cation sites, in a cell of 48 formula units, as a film: the strain changes"], "method": "Plane-wave PAW DFT in our DFT code, at 0 K, in a neutral periodic cell of 48 formula units, Al40Ca4Ti4N48, with a smooth cutoff centred at 570 eV (510 in HSE06). Structures were searched with the learned potential PET-MAD, and relaxed on the forces of r²SCAN+rVV10. The cations are in one fixed quasi-random arrangement. The film is a bulk cell with no surfaces, whose plane is held at this strain from the same composition's stress-free wurtzite phase (positive is tensile). Its height is free. Values in r²SCAN, PBEsol and LDA are each relaxed again in that functional, on its own lattice. Gaps are between the last filled and the first empty level on four k-points that include Γ, after a search for lower electronic states, and HSE06's are on the r²SCAN+rVV10 structures. Optical permittivities and Born charges are by perturbation theory, on k-points that our DFT code refines. The ions' harmonic response, the stiffness and the Berry phases are by finite differences on the k-point (¼, ¼, ¼).", "definitions": "Permittivities are relative and at fixed strain, stiffnesses are at fixed field, and piezoelectric constants are the proper ones. All are those of one domain, with no part from moving walls, hopping defects or a change of phase. Axis 3 is c, from a cation to the anion that it bonds along c, and the tensors are averaged about it. d33f = e33/C33 and e31f = e31 − e33·C13/C33 are a clamped film's, kt² = e33²/(e33² + ε₀·ε33·C33), and the sound speed is the longitudinal one at open circuit. Stiffnesses are the slopes of the stress in the strained state, and C13 is that of σ3. The effective polar frequency is that at which one vibration with all the Born charges' strength would give the ions' part of the permittivity. The shifts are means along axis 3, for a field or a strain along it, and linearity is tested only there. Coordinations are Hoppe's effective ones.", "known_errors": ["Mean errors of r²SCAN+rVV10 against measurements at room temperature, with marks that were set beforehand: undoped wurtzites' stiffness, 5% on 15 values (mark 10%); undoped wurtzites' piezoelectric constants, 17% on 6 values (mark 20%); undoped wurtzites' static permittivity, 8% on 5 values (mark 15%); AlScN's stiffness, 5% on 14 values (mark 10%) and 8% on 6 changes with doping (mark 50%); AlScN's piezoelectric constants e, 10% on 11 values (mark 20%) and 22% on 2 changes with doping (mark 50%); AlScN's piezoelectric constants d, 13% on 7 values (mark 30%); d33 in wurtzite alloys other than AlScN, 57% on 4 values (mark 30%), which misses; their gain in d33, 37% on 6 changes with doping (mark 50%); AlN alloys' coupling, 36% on 7 values (mark 30%) and 65% on 2 changes with doping (mark 50%), which misses; AlN alloys' sound speed, 6% on 5 values (mark 7%) and 20% on 3 changes with doping (mark 50%); AlN alloys' static permittivity, 19% on 8 values (mark 20%); wurtzites' optical permittivity, 12% on 11 values (mark 10%) and 37% on 5 changes with doping (mark 50%), which misses.", "For AlN and its alloys alone, the sizes were off by these amounts: static permittivity −35 to +15% (9 values); constants e −13 to +24% (14 values); constants d −22 to +28% (9 values); coupling −4 to +94% (7 values); stiffness −16 to +14% (19 values); optical permittivity −6 to −3% (3 values).", "Most alloys' measured values are films' or resonators', and laboratories differ by up to about half, so that error may not all be the method's. Strained films, GaN's piezoelectric constants and hosts other than AlN, GaN and ZnO weren't checked against measurements.", "Against denser k-meshes, in three alloys, the semilocal permittivities, stiffnesses and e33 moved by 0.2% at most, and the shears' e by under 2%.", "In 8 polar cells VASP, along our DFT code's patterns of shifts, differed on average by 12.6% in the ions' part of ε33, 1.2% in e33 and 0.3% in C33.", "In 12 nitride alloys, the standard deviation between two or three quasi-random arrangements was 0 to 8% in e33, 1 to 12% in d33f and 0 to 5% in ε33."], "phases": {"wurtzite": {"static_permittivity_33": {"r²SCAN+rVV10": 11.31, "r²SCAN": 11.37, "PBEsol": 12.18, "LDA": 11.88}, "static_permittivity_11": {"r²SCAN+rVV10": 9.0, "r²SCAN": 9.03, "PBEsol": 9.6, "LDA": 9.4}, "optical_permittivity_33": {"r²SCAN+rVV10": 4.99, "r²SCAN": 4.97, "PBEsol": 5.48, "LDA": 5.4}, "optical_permittivity_11": {"r²SCAN+rVV10": 4.72, "r²SCAN": 4.7, "PBEsol": 5.14, "LDA": 5.08}, "e33_C_per_m2": {"r²SCAN+rVV10": 1.67, "r²SCAN": 1.62, "PBEsol": 1.78, "LDA": 1.87}, "e31_C_per_m2": {"r²SCAN+rVV10": -0.55, "r²SCAN": -0.52, "PBEsol": -0.59, "LDA": -0.62}, "e15_C_per_m2": {"r²SCAN+rVV10": -0.32, "r²SCAN": -0.3, "PBEsol": -0.34, "LDA": -0.36}, "d33f_pm_per_V": {"r²SCAN+rVV10": 5.62, "r²SCAN": 5.45, "PBEsol": 6.57, "LDA": 6.59}, "e31f_C_per_m2": {"r²SCAN+rVV10": -1.21, "r²SCAN": -1.15, "PBEsol": -1.35, "LDA": -1.44}, "thickness_coupling_kt2_percent": {"r²SCAN+rVV10": 8.6, "r²SCAN": 8.1, "PBEsol": 9.8, "LDA": 10.5}, "C33_GPa": {"r²SCAN+rVV10": 298, "r²SCAN": 298, "PBEsol": 272, "LDA": 283}, "C11_GPa": {"r²SCAN+rVV10": 338, "r²SCAN": 337, "PBEsol": 316, "LDA": 331}, "C12_GPa": {"r²SCAN+rVV10": 141, "r²SCAN": 137, "PBEsol": 136, "LDA": 145}, "C13_GPa": {"r²SCAN+rVV10": 118, "r²SCAN": 115, "PBEsol": 116, "LDA": 124}, "C44_GPa": {"r²SCAN+rVV10": 103, "r²SCAN": 103, "PBEsol": 94, "LDA": 98}, "sound_speed_along_c_km_per_s": {"r²SCAN+rVV10": 9.92, "r²SCAN": 9.91, "PBEsol": 9.56, "LDA": 9.67}, "gap_eV": {"r²SCAN+rVV10": 1.99, "r²SCAN": 1.99, "PBEsol": 1.73, "LDA": 1.71, "HSE06": 2.96}, "lattice_constants_A": {"r²SCAN+rVV10": [3.18, 5.02], "r²SCAN": [3.184, 5.028], "PBEsol": [3.187, 5.02], "LDA": [3.162, 4.976]}, "what_explains_them_in_r²SCAN+rVV10": {"c_over_a": 1.579, "mean_u": 0.3855, "least_and_most_buckling_of_a_column_A": [0.31, 0.66], "volume_per_cation_site_A3": 21.98, "density_g_per_cm3": 3.311, "by_element": {"Al": {"coordination": 3.9, "bond_A": 1.896, "bader_charge_e": 2.49, "born_charge_11_33_e": [2.59, 2.73], "shift_against_N_pm_per_MV_per_cm": 0.25, "shift_against_N_pm_per_percent_of_strain": 0.89}, "Ca": {"coordination": 4.0, "bond_A": 2.24, "bader_charge_e": 1.43, "born_charge_11_33_e": [2.17, 2.38], "shift_against_N_pm_per_MV_per_cm": 0.27, "shift_against_N_pm_per_percent_of_strain": 2.38}, "Ti": {"coordination": 4.0, "bond_A": 1.937, "bader_charge_e": 2.05, "born_charge_11_33_e": [3.46, 3.89], "shift_against_N_pm_per_MV_per_cm": 0.36, "shift_against_N_pm_per_percent_of_strain": 1.62}, "N": {"coordination": 3.7, "bond_A": 1.905, "bader_charge_e": -2.37, "born_charge_11_33_e": [-2.63, -2.8]}}, "mean_stress_in_the_plane_GPa": 0.0, "effective_polar_frequency_11_33_per_cm": [624, 547], "ions'_part_of_the_permittivity_33": {"linear": 6.32, "between fields of ±1 MV/cm": 6.32}, "with_the_ions_clamped": {"e33_C_per_m2": -0.5, "C33_GPa": 421}, "ions'_part_of_e33_C_per_m2": {"linear": 2.17, "between strains of ±0.5%": 2.17}}}}, "changes": {"from": "AlN with Ca on 8.33% of the cation sites and Ti on 8.33% of the cation sites, stress-free", "the wurtzite phase's static permittivity along c": {"r²SCAN+rVV10": 0.0, "r²SCAN": 0.0, "PBEsol": 0.0, "LDA": 0.0, "methods_agree_on_the_sign": "too close to tell"}, "the wurtzite phase's e33, in C/m²": {"r²SCAN+rVV10": 0.0, "r²SCAN": 0.0, "PBEsol": 0.0, "LDA": 0.01, "methods_agree_on_the_sign": "too close to tell"}, "the wurtzite phase's d33 with its plane clamped, in pm/V": {"r²SCAN+rVV10": 0.0, "r²SCAN": 0.0, "PBEsol": 0.01, "LDA": 0.0, "methods_agree_on_the_sign": "too close to tell"}, "the wurtzite phase's thickness coupling kt², in %": {"r²SCAN+rVV10": 0.0, "r²SCAN": 0.0, "PBEsol": 0.0, "LDA": 0.0, "methods_agree_on_the_sign": "too close to tell"}, "the wurtzite phase's C33, in GPa": {"r²SCAN+rVV10": 0, "r²SCAN": 0, "PBEsol": 0, "LDA": 0, "methods_agree_on_the_sign": "too close to tell"}}, "r²SCAN+rVV10_structure_of_the_wurtzite_phase": {"cell_A": [[9.54, 0.0, 0.0], [0.0, 11.016, 0.0], [0.0, 0.0, 10.039]], "fractional_positions": {"Al": "0.0007 0.9988 0.9997; 0.1652 0.2475 0.9964; 0.0015 0.1641 0.2496; 0.1595 0.4079 0.2522; 0.9976 0.9989 0.5016; 0.1632 0.2520 0.5010; 0.9974 0.1664 0.7490; 0.1609 0.4101 0.7471; 0.0047 0.5009 0.9952; 0.1606 0.7528 0.0065; 0.9989 0.6670 0.2563; 0.1607 0.9215 0.2504; 0.9967 0.5015 0.5063; 0.1557 0.7545 0.5010; 0.9984 0.6685 0.7495; 0.1595 0.9179 0.7560; 0.3309 0.9958 0.9962; 0.5007 0.2554 0.0045; 0.3316 0.1713 0.2447; 0.5026 0.4087 0.2506; 0.4999 0.2475 0.4961; 0.3329 0.1579 0.7547; 0.3288 0.4945 0.0176; 0.5002 0.7475 0.0045; 0.5060 0.9247 0.2559; 0.5080 0.7534 0.4999; 0.4990 0.9136 0.7519; 0.8325 0.2554 0.9926; 0.6670 0.1628 0.2558; 0.6710 0.9977 0.5051; 0.8348 0.2466 0.5009; 0.6658 0.1676 0.7434; 0.8373 0.4191 0.7510; 0.6668 0.5013 0.9990; 0.8405 0.7491 0.9957; 0.8347 0.9223 0.2570; 0.6744 0.5014 0.5026; 0.8376 0.7530 0.5045; 0.6758 0.6714 0.7483; 0.8411 0.9148 0.7490", "Ca": "0.3316 0.0071 0.4973; 0.5016 0.4081 0.7474; 0.3319 0.6678 0.7598; 0.6677 0.0048 0.9852", "Ti": "0.3291 0.6693 0.2339; 0.3276 0.4957 0.4819; 0.8373 0.4143 0.2463; 0.6723 0.6702 0.2488", "N": "0.9969 0.0028 0.1896; 0.1612 0.2493 0.1852; 0.9995 0.1659 0.4397; 0.1481 0.4149 0.4373; 0.9995 0.0051 0.6906; 0.1647 0.2454 0.6930; 0.9968 0.1672 0.9403; 0.1692 0.4156 0.9411; 0.0037 0.5021 0.1889; 0.1569 0.7530 0.1967; 0.9953 0.6619 0.4424; 0.1409 0.9076 0.4310; 0.0014 0.4996 0.6949; 0.1435 0.7620 0.6854; 0.0044 0.6631 0.9424; 0.1635 0.9151 0.9497; 0.3331 0.0006 0.1965; 0.5050 0.2463 0.1937; 0.3289 0.2011 0.4251; 0.5137 0.4175 0.4427; 0.3278 0.9935 0.7197; 0.4946 0.2185 0.6761; 0.3350 0.1684 0.9475; 0.4957 0.4240 0.9750; 0.3289 0.4910 0.2136; 0.5054 0.7551 0.1971; 0.3323 0.6740 0.4356; 0.5232 0.9079 0.4376; 0.3071 0.4871 0.6591; 0.5245 0.7564 0.6823; 0.3288 0.6617 0.9962; 0.4774 0.8980 0.9379; 0.6714 0.0017 0.2088; 0.8336 0.2486 0.1895; 0.6704 0.1666 0.4440; 0.8358 0.4145 0.4372; 0.6724 0.9988 0.7013; 0.8350 0.2542 0.6889; 0.6642 0.2015 0.9264; 0.8370 0.4227 0.9454; 0.6677 0.4998 0.1945; 0.8389 0.7528 0.1919; 0.6738 0.6648 0.4368; 0.8350 0.9158 0.4467; 0.6923 0.5126 0.6852; 0.8375 0.7510 0.6914; 0.6686 0.6668 0.9467; 0.8598 0.9029 0.9329"}}, "run_times": ["one phase's search with PET-MAD, and its r²SCAN+rVV10 relaxations in our DFT code, 2 runs (96 atoms): 167 to 256 s each on 8 vCPUs (AMD EPYC).", "one phase's r²SCAN+rVV10 relaxations in our DFT code as a clamped film, with starts and steps from PET-MAD (96 atoms): 104 s on 8 vCPUs (AMD EPYC).", "r²SCAN+rVV10 relaxations and responses to fields and strains, for 1 phase, in our DFT code (96 atoms): 623 s on 16 vCPUs (AMD EPYC).", "the phases relaxed again in r²SCAN, in our DFT code, with steps from PET-MAD (96 atoms): 112 s on 8 vCPUs (Intel Xeon).", "r²SCAN relaxations and responses to fields and strains, for 1 phase, in our DFT code (96 atoms): 1,783 s on 16 vCPUs (Intel Xeon).", "the phases relaxed again in PBEsol, in our DFT code, with steps from PET-MAD (96 atoms): 55 s on 8 vCPUs (AMD EPYC).", "PBEsol relaxations and responses to fields and strains, for 1 phase, in our DFT code (96 atoms): 248 s on 16 vCPUs (AMD EPYC).", "the phases relaxed again in LDA, in our DFT code, with steps from PET-MAD (96 atoms): 50 s on 8 vCPUs (AMD EPYC).", "LDA relaxations and responses to fields and strains, for 1 phase, in our DFT code (96 atoms): 1,202 s on 16 vCPUs (Intel Xeon).", "HSE06 single points in our DFT code, with a search for lower electronic states (96 atoms): 130 s on 16 vCPUs (AMD EPYC)."]}